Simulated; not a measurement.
{"formula": "Ho6Co2Ga", "space_group": "Immm", "property": "magnetic ground state among collinear orders", "method": {"name": "r²SCAN", "program": "our DFT code", "known_error": "On metals of V to Ni other than oxides and halides in our tests, it told rightly whether a magnet has a net moment or is an antiferromagnet in 82 of 96, made strong magnets' net moments 14% too large on average, and gave moments to 13 of 22 that have no magnetic order. Its competing phases and elements may have used any of our builds. Put on one zero, their energies agreed within 0.13 meV per atom in nine of ten, but about one magnetic run in fifty ended in another state."}, "notes": ["The moments are spins alone, and a site's is that within a sphere whose radius is about 0.4 of its atom's shortest bond.", "A label such as Ho1 counts that element's sites, in the structure's order.", "Ho is calculated as trivalent, with its 4f electrons held in the core, so their moment and levels are left out. Its PAW file is pslibrary's, regenerated with an added f projector that was set by agreement with VASP.", "r²SCAN puts the magnetic metals Cr, Fe and Co too low in energy beside many of their compounds, so one that has been made can seem unstable, most of all where that element is among its competing phases.", "Plain r²SCAN's moments in the antiferromagnetic metals that we tested were about right where the measured ones are large, but 1 to 2 μB too high where those are about 2 μB or less. Plain r²SCAN also gives moments, small or large, to many metals that have no magnetic order."], "caution": "Some of these results are doubtful; see the notes after them.", "structure": {"cell": {"a": 9.258, "b": 9.447, "c": 9.742}, "sites": [["Ho", "8l", 0, 0.2957, 0.2298], ["Ho", "8m", 0.2003, 0, 0.1816], ["Ho", "8n", 0.2844, 0.3167, 0], ["Co", "4g", 0, 0.1206, 0], ["Co", "4i", 0, 0, 0.3883], ["Ga", "2b", 0, 0.5, 0.5], ["Ga", "2d", 0.5, 0, 0.5]], "relaxed_in": "r²SCAN", "starting_structure": "a measured one from the Crystallography Open Database"}, "values": {"magnetic_order_without_4f_moments": "antiferromagnetic", "kind_of_order_is_decided_in_this_method": false, "net_moment_without_4f_moments_μB_per_formula_unit": 0.0, "site_moments_without_4f_moments_μB": {"Ho1": [0.08, -0.08], "Ho2": [0.08, -0.08], "Co1": [0.91, -0.91], "Co2": [0.86, -0.86]}, "list_of_orders": [{"order": "the ground state's order (spins opposed in none of the Co1–Co2 pairs at 3.96 Å, all at 5.95 Å and 4/5 of the Co1–Co1 pairs at 7.15 Å)", "energy_meV_per_magnetic_atom": -1.1}, {"order": "spins opposed in none of the Co1–Co2 pairs at 3.96 Å, half at 5.95 Å and 3/5 of the Co1–Co1 pairs at 7.15 Å", "energy_meV_per_magnetic_atom": -0.4}, {"order": "parallel spins on Co1 and Co2", "energy_meV_per_magnetic_atom": 0}]}, "ground_state": {"method": "r²SCAN", "program": "our DFT code", "energy_above_hull_meV_per_atom": 16}, "notes_on_the_results": {"notes": ["By their coarse meshes of k-points, the list's energies can be several meV off.", "Started from a learned potential's guess instead, DFT relaxes the crystal into another form, with space group Immm and 23.49 Å³ per atom, which is 4 meV per atom lower. That form is antiferromagnetic, with moments of up to 0.75 μB within atomic spheres.", "The magnetic order is undecided, since the lowest states are too close to rank with confidence. One of them has a net moment of 0.3 μB per formula unit, and the values are for another. Spins are parallel out to 3.95 Å, and opposed in all of the Co1–Co2 pairs at 5.95 Å and in none at 6.07 Å. The spins form alternating (100) layers, 4.6 Å apart.", "This is the lowest state found from 19 collinear starts. The list's distances and energies, per Co, are from rougher runs with fewer k-points, on the structure relaxed from parallel spins. With the two compared states relaxed and with the full k-points, this state lies 1.5 meV per Co below the state whose large Co spins are parallel. The list leaves out further states, from +3.2 up."]}}